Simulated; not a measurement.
{"formula": "BaTe4O9", "space_group": "C2/c", "property": "relaxed structure and ground state", "method": {"name": "revPBE+D3", "program": "dft", "in_general": "The crystal is relaxed with density functional theory in a plane-wave PAW code, using revPBE+D3, with spin. That is revPBE, a GGA functional, with the D3(BJ) correction for dispersion forces. DFT starts from a learned potential's guess (PET-MAD or PET-OMat) where that lies near the starting structure, and from the starting structure too where the guess goes far. A few collinear magnetic orders are tried wherever a moment survives, and the relaxation keeps the starting symmetry unless such an order lowers it. All this is at 0 K, for perfectly ordered crystals, without zero-point energy, spin–orbit coupling or a Hubbard U."}, "values": {"volume_Å3_per_atom": 16.75, "density_g_per_cm3": 5.61, "formation_energy_eV_per_atom": -1.326, "band_gap_eV": 2.98, "least_direct_gap_eV": 3.15, "magnetic_order": "none"}, "structure": {"cell": {"a": 19.635, "b": 4.454, "c": 23.159, "beta": 112.13}, "sites": [["Ba", "8f", 0.2087, 0.2132, 0.1596], ["Te", "8f", 0.035, 0.3187, 0.6539], ["Te", "8f", 0.0837, 0.3487, 0.5104], ["Te", "8f", 0.1104, 0.1735, 0.284], ["Te", "8f", 0.1969, 0.0041, 0.4506], ["O", "8f", 0.0065, 0.4915, 0.057], ["O", "8f", 0.0515, 0.2707, 0.1838], ["O", "8f", 0.0833, 0.2271, 0.7483], ["O", "8f", 0.1123, 0.2615, 0.4337], ["O", "8f", 0.1241, 0.2674, 0.6433], ["O", "8f", 0.1353, 0.2927, 0.0317], ["O", "8f", 0.166, 0.096, 0.8612], ["O", "8f", 0.2004, 0.232, 0.2753], ["O", "8f", 0.2374, 0.1834, 0.5531]], "relaxed_in": "revPBE+D3", "starting_structure": "a measured one from the Crystallography Open Database", "before_relaxation": {"space_group": "C2/c", "cell": {"a": 19.535, "b": 4.51, "c": 23.302, "beta": 112.96}, "sites": [["Ba", "8f", 0.2089, 0.2107, 0.1594], ["Te", "8f", 0.0375, 0.3275, 0.6524], ["Te", "8f", 0.0836, 0.3452, 0.5083], ["Te", "8f", 0.1106, 0.1676, 0.2807], ["Te", "8f", 0.1973, 0.0111, 0.4479], ["O", "8f", 0.006, 0.4947, 0.0564], ["O", "8f", 0.0568, 0.2752, 0.182], ["O", "8f", 0.0871, 0.2217, 0.7457], ["O", "8f", 0.112, 0.2554, 0.4341], ["O", "8f", 0.125, 0.2687, 0.6415], ["O", "8f", 0.1365, 0.3125, 0.0308], ["O", "8f", 0.1646, 0.0807, 0.8602], ["O", "8f", 0.2016, 0.2295, 0.2758], ["O", "8f", 0.2388, 0.1763, 0.5533]]}}, "measured": ["Measured at an unlisted temperature: a = 19.535 Å, b = 4.510 Å, c = 23.302 Å and β = 112.96° (Johnston and Harrison, Journal of the American Chemical Society, 2002; COD 4114761). The relaxed volume is 0.8% smaller. In the measured cell, the relaxed fractional coordinates put every atom within 0.13 Å of its measured place."], "notes_on_the_results": {"notes": ["Relaxed BaTe₄O₉: space group C2/c, 56 atoms in the primitive cell, 16.75 Å³ per atom, 5.61 g/cm³", "Neighbours: Ba has 9 O at 2.65 to 3.35 Å [2 more O at 3.83 to 3.84 Å]. Te1, Te2 and Te3 have 4 O at 1.86 to 2.28 Å. Te4 has 4 O (3 at 1.92 to 1.98 and 1 at 2.34 Å). O1 has 3 Te (1 at 1.97, 1 at 2.26 and 1 at 2.28 Å). O2 has 2 Te at 1.94 and 2.21 Å (121° apart). O3 and O4 have 2 Te at 1.93 to 2.09 Å (115 to 125° apart). O5 has 1 Te at 1.87 Å and 2 Ba at 2.65 and 2.79 Å. O6 has 1 Te at 1.86 Å and 1 Ba at 2.79 Å. O7 has 2 Te at 1.98 and 2.09 Å (128° apart) and 1 Ba at 2.81 Å. O8 has 1 Te at 1.87 Å and 3 Ba (1 at 2.75, 1 at 2.83 and 1 at 2.96 Å). O9 has 2 Te at 1.92 and 2.34 Å (100° apart) and 1 Ba at 3.25 Å.", "Formation energy: −1.326 eV per atom, from bcc Ba (space group Im-3m), trigonal Te (space group P3_121) and O₂ molecules.", "Magnetism: no moments survive from a start with parallel spins.", "Band gap (revPBE+D3): 2.98 eV, indirect, from the zone-boundary point k = (0.5, 0.5, 0) to the zone-boundary point k = (1, 0, 0). The least direct gap is 3.15 eV, at a point near k = (0.58, 0.44, 0.19). Here k is in the reciprocal axes of the conventional cell."]}, "run_times": {"this_calculation": ["The learned potential PET-MAD, first guess at the structure, which DFT may not use (56 atoms): 16 s on 4 vCPUs (AMD EPYC).", "revPBE+D3 single point, 2 runs (56 atoms): 15 s (12 k-points, spin-polarised) and 57 s (60 k-points) on 16 vCPUs.", "revPBE+D3 relaxation (56 atoms, 12 k-points, 9 steps): 80 s on 16 vCPUs (AMD EPYC).", "revPBE+D3 single point with band energies, 4 runs (56 atoms, 12 k-points): from 26 s (bands at 35 k-points) to 87 s (bands at 40 k-points) on 16 vCPUs, summing to 3.1 min.", "s-dftd3, D3 dispersion energies at several volumes (56 atoms): 2 s on 4 vCPUs (AMD EPYC).", "Together these used 92 vCPU-minutes."]}}